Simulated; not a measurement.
{"formula": "Rh2NbIn", "space_group": "Fm-3m", "property": "relaxed structure and formation energy", "method": {"name": "r²SCAN", "program": "dft", "known_error": "On alloys and other crystals with few anions or none in our tests, it missed measured formation enthalpies by 0.05 eV per atom and volumes by 1.5% on average. Its competing phases and elements may have used any of our builds. Put on one zero, their energies agreed within 0.13 meV per atom in nine of ten, but about one magnetic run in fifty ended in another state."}, "notes": ["A learned potential took the relaxation's first steps, and DFT finished it. No distortion of lower symmetry was looked for, except any that an order of spins or orbitals brings, so the crystal may be unstable against one.", "The hull is built from a list of measured and predicted phases of these elements, in the same method. Most of those were relaxed by a learned potential and then loosely by DFT, which in a few left the potential's cell as it was.", "In our tests the cohesive energies of 22 transition metals missed by 0.4 eV per atom on average, and a compound carries its elements' errors in proportion.", "The states at the Fermi level are averaged over about 0.1 eV.", "The calculation leaves out spin–orbit coupling, which is strong on Rh, and can change or remove the moments, and with them the order and any gap."], "caution": "Some of these results are doubtful; see the notes after them.", "values": {"formation_energy_eV_per_atom": -0.444, "energy_above_hull_meV_per_atom": 80, "cohesive_energy_eV_per_atom": 5.37, "band_gap_eV": 0.0, "states_at_fermi_level_per_eV_per_atom": 0.92, "unenhanced_sommerfeld_coefficient_mJ_per_K2_per_mol_of_atoms": 2.16, "density_g_per_cm3": 10.56, "volume_Å3_per_atom": 16.26, "magnetic_order": "ferromagnetic", "kind_of_order_is_decided_in_this_method": true, "net_moment_μB_per_formula_unit": 1.11, "dimensions_of_bonding": 3, "is_polar": false, "nearest_neighbours_Å": {"Rh–In": 2.76, "Rh–Nb": 2.76}, "neighbours": {"Rh": "4 Nb at 2.76 Å, 4 In at 2.76 Å and 6 Rh at 3.19 Å", "Nb": "8 Rh at 2.76 Å and 6 In at 3.19 Å", "In": "8 Rh at 2.76 Å and 6 Nb at 3.19 Å"}, "lowest_mixture_of_other_formulas": [{"formula": "NbRh4In3", "space_group": "I4/mmm", "share_of_atoms": 0.667, "formation_energy_eV_per_atom": -0.533, "structure_is_from": "Alexandria"}, {"formula": "Nb2Rh", "space_group": "P4_2/mnm", "share_of_atoms": 0.2, "formation_energy_eV_per_atom": -0.365, "structure_is_from": "Alexandria"}, {"formula": "NbRh3", "space_group": "P6_3/mmc", "share_of_atoms": 0.133, "formation_energy_eV_per_atom": -0.582, "structure_is_from": "the Materials Project"}], "energy_above_that_mixture_meV_per_atom": 62}, "structure": {"cell": {"a": 6.384}, "sites": [["Rh", "8c", 0.25, 0.25, 0.25], ["Nb", "4a", 0, 0, 0], ["In", "4b", 0.5, 0.5, 0.5]], "relaxed_in": "r²SCAN", "before_relaxation": {"source": "a calculated one from the Alexandria database", "space_group": "Fm-3m", "cell": {"a": 6.433}, "sites": [["Rh", "8c", 0.25, 0.25, 0.25], ["Nb", "4a", 0, 0, 0], ["In", "4b", 0.5, 0.5, 0.5]]}}, "notes_on_the_results": {"notes": ["The formation energy is relative to fcc Rh, bcc Nb and tetragonal In.", "The crystal lies 80 meV per atom above another structure of this formula, one from OQMD in space group I4/mmm. That structure has a formation energy of −0.525 eV per atom and 16.0 Å³ per atom, and is listed with 4 atoms in its primitive cell. On its own mesh of k-points, that structure's gap is zero in r²SCAN.", "DFT often gives a metal weak moments that the real one lacks, so this one's may not be real."]}, "run_times": {"relaxation_and_ground_state": ["The learned potential PET-MAD, first guess at the structure, which DFT may not use (4 atoms): 12 s on 4 vCPUs (AMD EPYC).", "r²SCAN single point, 9 runs: from 4 s (4 atoms, 8×8×8 k-mesh, light settings) to 29 s (8 atoms, 256 k-points, spin-polarised, light settings) on 4 vCPUs, summing to 1.8 min.", "r²SCAN relaxation, 3 runs (4 atoms): from 9 s (8×8×8 k-mesh, spin-polarised, 4 steps) to 12 s (15×15×15 k-mesh, 5 steps) on 4 vCPUs (AMD EPYC), summing to 31 s.", "r²SCAN relaxation (4 atoms, 15×15×15 k-mesh, spin-polarised, 4 steps): 14 s on 16 vCPUs (Intel Xeon).", "r²SCAN single point with band energies (4 atoms, 15×15×15 k-mesh, bands at 132 k-points, spin-polarised): 17 s on 4 vCPUs (AMD EPYC).", "Together these used 15 vCPU-minutes."]}}